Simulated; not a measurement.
{"formula": "K5CuAs2", "space_group": "P6_3/mmc", "property": "spin–orbit splittings at the band edges", "method": {"name": "r²SCAN with spin–orbit coupling", "program": "dft", "known_error": "In our tests on 11 semiconductors with no atom heavier than tellurium, r²SCAN's split-off energies were typically 5% under the measured ones (in Carrier and Wei, arXiv:cond-mat/0403409), while its gaps are usually too narrow, and its spin splittings have had only one test against measurement (Sakano et al., arXiv:1205.3005)."}, "notes": ["The bands, and so the gap, were made self-consistent with spin–orbit coupling, with no atom moved.", "The crystal has an inversion, which with time reversal keeps every level twofold, so no band's spins are split."], "caution": "The crystal's structure or ground state is in some doubt; see the notes after the results.", "values": {"r²SCAN_gap_without_the_coupling_eV": 0.67, "r²SCAN_gap_with_the_coupling_eV": 0.67, "valence_top_at": "Γ", "conduction_bottom_at": "Γ", "valence_spin_splitting_meV": 0, "valence_spin_splitting_coefficient_α_eV_Å": 0, "conduction_spin_splitting_meV": 0, "conduction_spin_splitting_coefficient_α_eV_Å": 0}, "structure": {"cell": {"a": 5.686, "c": 18.625}, "sites": [["K", "2c", "1/3", "2/3", 0.25], ["K", "4e", 0, 0, 0.1472], ["K", "4f", "1/3", "2/3", 0.05], ["Cu", "2d", "1/3", "2/3", 0.75], ["As", "4f", "1/3", "2/3", 0.6266]], "relaxed_in": "r²SCAN+rVV10", "starting_structure": "a calculated one from the Materials Project"}, "ground_state": {"method": "r²SCAN+rVV10", "program": "dft", "energy_above_hull_meV_per_atom": 0, "magnetic_order": "none"}, "notes_on_the_results": {"notes": ["Without the coupling, neither edge is a threefold level that lies clear of the other bands, so no split-off energy is given.", "The remaining notes are on the crystal's structure and ground state.", "At its size, the gap in r²SCAN+rVV10 is typically 20 to 40% too narrow, by our tests, and can be under half the real one."]}, "run_times": {"this_property": ["r²SCAN single point, 2 runs (16 atoms): 14 s (32 k-points) and 20 s (98 k-points) on 4 vCPUs (AMD EPYC).", "r²SCAN single point with band energies (16 atoms, 72 k-points, bands at 47 k-points): 13 s on 16 vCPUs (AMD EPYC).", "r²SCAN single point with band energies (16 atoms, 72 k-points, bands at 8 k-points): 18 s on 4 vCPUs (AMD EPYC).", "r²SCAN+SOC single point with band energies (16 atoms, 50 k-points, with a search for the band edges over many further k-points): 25 s on 16 vCPUs (AMD EPYC).", "Together these used 14 vCPU-minutes."]}}